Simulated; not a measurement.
{"formula": "SrLaO2(O2)", "space_group": "Cm", "property": "dielectric response", "method": {"name": "PBEsol perturbation theory, at 0 K", "program": "dft", "known_error": "In our tests of PBEsol on magnetic insulators, nearly all with a U, the electronic permittivity was typically 17% above the measured one (17 crystals, whose mean errors ran from 5 to 40%), and the static one typically 15% off, mostly too high, and at worst by about 43% (19, many measured at room temperature)."}, "notes": ["The remaining notes are on the crystal's structure and ground state.", "Where the moments lie on non-metals, the gap in r²SCAN can be far narrower than a hybrid functional's.", "r²SCAN can choose the wrong magnetic order, or give one to a crystal that really has none."], "caution": "The crystal's structure or ground state is in some doubt; see the notes after the results.", "structure": {"cell": {"a": 6.924, "b": 4.14, "c": 7.007, "beta": 97.97}, "sites": [["Sr", "2a", 0, 0, 0], ["La", "2a", 0.3975, 0, 0.418], ["O", "2a", 0.0513, 0, 0.3739], ["O", "2a", 0.3538, 0, 0.0932], ["O", "2a", 0.6332, 0, 0.7701], ["O", "2a", 0.7708, 0, 0.654]], "relaxed_in": "r²SCAN", "starting_structure": "a calculated one from the Alexandria database"}, "values": {"static_permittivity": null, "electronic_permittivity": null, "ionic_permittivity": null, "refractive_index": null, "principal_refractive_indices": null, "birefringence": null, "reflectance_below_the_gap": null, "electronic_polarisability_Å3_per_formula_unit": null, "static_permittivity_tensor": null, "electronic_permittivity_tensor": null, "born_charges_e": null, "infrared_active_frequencies_cm-1": null, "permittivity_that_each_adds": null, "other_optical_frequencies_cm-1": null, "highest_polar_longitudinal_frequency_cm-1": null}, "ground_state": {"method": "r²SCAN", "program": "dft", "energy_above_hull_meV_per_atom": 90, "magnetic_order": "ferromagnetic", "kind_of_order_is_decided_in_this_method": false}, "notes_on_the_results": {"notes": ["No permittivity is given. In r²SCAN the gap is under 0.3 eV, so the crystal was relaxed again in PBEsol. These results are for that crystal, and the structure that is given is the one from which it began. The new cell is 3.8% smaller. In PBEsol the crystal has no gap, so it screens a steady field completely.", "The remaining notes are on the crystal's structure and ground state.", "The magnetic order is undecided, since the lowest states are too close to rank with confidence.", "The gap depends on the order: in r²SCAN and on the same k-points, another state, with opposed spins and no net moment, has a gap that is 0.13 eV wider."]}, "run_times": {"this_property": ["PBEsol single point, 2 runs (6 atoms, spin-polarised): 11 s (96 k-points) and 26 s (1,008 k-points) on 4 vCPUs (Intel Xeon).", "PBEsol relaxation (6 atoms, 384 k-points, spin-polarised, 8 steps): 51 s on 4 vCPUs (Intel Xeon).", "PBEsol single point with band energies, 3 runs (6 atoms, 1,008 k-points, spin-polarised): from 25 s (bands at 45 k-points) to 44 s (bands at 637 k-points) on 4 vCPUs (AMD EPYC), summing to 1.7 min.", "Together these used 13 vCPU-minutes."]}}